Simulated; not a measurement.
{"formula": "Hg2GeO4", "space_group": "Fddd", "property": "relaxed structure and formation energy", "method": {"name": "r²SCAN+rVV10", "program": "dft", "known_error": "On layered crystals in our tests, it missed measured formation enthalpies by 0.08 eV per atom and volumes by 1.9% on average. Its competing phases and elements may have used any of our builds. Put on one zero, their energies agreed within 0.13 meV per atom in nine of ten, but about one magnetic run in fifty ended in another state."}, "notes": ["A learned potential took the relaxation's first steps, and DFT finished it. No distortion of lower symmetry was looked for, except any that an order of spins or orbitals brings, so the crystal may be unstable against one.", "The values with spin–orbit coupling rest on a further run, with no atom moved. All the others leave it out.", "The hull is built from a list of measured and predicted phases of these elements, in the same method. Most of those were relaxed by a learned potential and then loosely by DFT, which in a few left the potential's cell as it was.", "The gap in r²SCAN+rVV10 is typically 20 to 30% too narrow, by our tests."], "caution": "Some of these results are doubtful; see the notes after them.", "structure": {"origin_choice": 2, "cell": {"a": 6.639, "b": 10.483, "c": 11.529}, "sites": [["Hg", "16f", 0.125, 0.4512, 0.125], ["Ge", "8a", 0.125, 0.125, 0.125], ["O", "32h", 0.0187, 0.268, 0.4584]], "relaxed_in": "r²SCAN+rVV10", "before_relaxation": {"source": "a measured one from the Crystallography Open Database", "space_group": "Fddd", "origin_choice": 2, "cell": {"a": 6.603, "b": 10.596, "c": 11.485}, "sites": [["Hg", "16f", 0.125, 0.4472, 0.125], ["Ge", "8a", 0.125, 0.125, 0.125], ["O", "32h", 0.0171, 0.268, 0.458]]}}, "values": {"formation_energy_eV_per_atom": -1.054, "energy_above_hull_meV_per_atom": 18, "cohesive_energy_eV_per_atom": 3.47, "band_gap_eV": 1.38, "gap_is_direct": false, "least_direct_gap_eV": 1.48, "density_g_per_cm3": 8.9, "volume_Å3_per_atom": 14.33, "magnetic_order": "none", "formation_energy_with_spin_orbit_eV_per_atom": -1.048, "band_gap_with_spin_orbit_eV": 1.37, "least_direct_gap_with_spin_orbit_eV": 1.49, "dimensions_of_bonding": 3, "is_polar": false, "nearest_neighbours_Å": {"Ge–O": 1.76, "Hg–O": 2.07}, "neighbours": {"Hg": "6 O (2 at 2.07, 2 at 2.65 and 2 at 2.67 Å, the nearest two 162° apart)", "Ge": "4 O at 1.76 Å [GeO₄ tetrahedron, angles 101 to 114°]", "O": "1 Ge at 1.76 Å and 3 Hg (1 at 2.07, 1 at 2.65 and 1 at 2.67 Å)"}, "shortest_distances_of_other_pairs_Å": {"Hg–Ge": 3.42, "Hg–Hg": 3.48}, "lowest_mixture_of_other_formulas": [{"formula": "HgO", "space_group": "Pnma", "share_of_atoms": 0.571, "formation_energy_eV_per_atom": -0.448, "structure_is_from": "the Materials Project"}, {"formula": "GeO2", "space_group": "P4_2/mnm", "share_of_atoms": 0.429, "formation_energy_eV_per_atom": -1.903, "structure_is_from": "the Materials Project"}], "energy_above_that_mixture_meV_per_atom": 18}, "measured": ["Measured at an unlisted temperature: a = 6.603 Å, b = 10.596 Å and c = 11.485 Å (Hesse and Eysel, Acta Crystallographica B 37, 429, 1981; COD 2106982). The relaxed volume is 0.1% smaller. In the measured cell, the relaxed fractional coordinates put every atom within 0.05 Å of its measured place.", "Measured: volume 14.35 Å³/atom (diffraction)."], "notes_on_the_results": {"notes": ["Through its 6 O, Hg shares edges with 4 Hg and 1 Ge, and corners with 4 Hg (Hg–O–Hg 126°) and 4 Ge. Through its 4 O, Ge shares edges with 2 Hg, and corners with 8 Hg.", "The strongest bonds, judged by their lengths, form layers, but the longer bonds between those, of which the shortest is Hg–O at 2.65 Å, add up to enough for the network to count as three-dimensional. They wouldn't if all were about 0.1 Å longer, so calling it three-dimensional says little about how firmly the layers hold.", "The formation energy is relative to solid Hg, diamond Ge and O₂ molecules.", "Learned potentials relaxed some other structures of this formula and put them higher, and DFT didn't calculate them, so one may still be lower.", "No moments survive from a start with parallel spins.", "The band gap is indirect, from a point near k = (0.7, 0, 0) to Γ. The least direct gap lies at Γ. Here k is in the reciprocal axes of the conventional cell."]}, "run_times": {"relaxation_and_ground_state": ["r²SCAN+rVV10 single point, 2 runs (14 atoms): 7 s (32 k-points) and 12 s (45 k-points, spin-polarised) on 4 vCPUs (AMD EPYC).", "r²SCAN+rVV10 relaxation (14 atoms, 45 k-points, 9 steps): 26 s on 4 vCPUs (AMD EPYC).", "r²SCAN+rVV10 relaxation (14 atoms, 6×6×6 k-mesh, 2 steps): 9 s on 16 vCPUs (AMD EPYC).", "r²SCAN+rVV10 single point with band energies (14 atoms, 45 k-points, bands at 58 k-points): 7 s on 16 vCPUs (AMD EPYC).", "r²SCAN+rVV10 single point with band energies (14 atoms, 45 k-points, bands at 12 k-points): 9 s on 4 vCPUs (AMD EPYC).", "r²SCAN+rVV10+SOC single point with band energies (14 atoms, 32 k-points, bands at 11 k-points): 10 s on 16 vCPUs (AMD EPYC).", "Together these used 11 vCPU-minutes."]}}